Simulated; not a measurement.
{"formula": "BiAuO2", "space_group": "R-3m", "property": "effective masses", "method": {"name": "r²SCAN without spin–orbit coupling or phonons, as the bare bands' conductivity masses, averaged over each edge's carriers at 300 K", "program": "The DFT code and BoltzTraP2 26.3.1", "known_error": "Without spin–orbit coupling, masses in compounds of Tl, Pb, Bi, Po or At can be far off, and in our tests on two lead chalcogenides were about four times the measured ones or more."}, "notes": ["A carrier's mass is the harmonic mean over directions.", "The distance to the next band is the least at one k-point, among the states within 0.1 eV of the edge.", "Spin–orbit coupling on its heavy atoms can change the masses markedly.", "Coordinates of k are in the reciprocal axes of the conventional cell.", "The remaining notes are on the crystal's structure and ground state.", "With spin–orbit coupling a gap in r²SCAN is usually too narrow, so it needn't be nearer the real one than the gap without."], "caution": "The crystal's structure or ground state is in some doubt; see the notes after the results.", "values": {"electron_mass_mₑ": 0.46, "electron_masses_by_direction_mₑ": {"in the ab plane": 0.47, "along c": 0.44}, "electron_density_of_states_mass_mₑ": 0.45, "effective_density_of_conduction_states_at_300_K_per_cm3": 7.6e+18, "conduction_bottom_at": "Γ", "distance_to_the_next_conduction_band_eV": 3.21, "hole_mass_mₑ": 1.2, "hole_masses_by_direction_mₑ": {"in the ab plane": 1.9, "along c": 0.7}, "hole_density_of_states_mass_mₑ": 5.6, "effective_density_of_valence_states_at_300_K_per_cm3": 3.3e+20, "valence_top_at": "zone-boundary point k = (0, 0.5, 1)", "distance_to_the_next_valence_band_eV": 0.59}, "structure": {"cell": {"a": 3.734, "c": 18.3}, "sites": [["Bi", "3a", 0, 0, 0], ["Au", "3b", 0, 0, 0.5], ["O", "6c", 0, 0, 0.3901]], "relaxed_in": "r²SCAN", "starting_structure": "a calculated one from the Alexandria database"}, "ground_state": {"method": "r²SCAN", "program": "dft", "energy_above_hull_meV_per_atom": 140, "magnetic_order": "none"}, "notes_on_the_results": {"notes": ["The remaining notes are on the crystal's structure and ground state.", "Another structure of this formula, one from the Materials Project in space group P2_1/m, lies 91 meV per atom below the crystal.", "In our tests on compounds of Rh, Ir, Pd, Pt or Au with oxygen or a halogen, so narrow a gap in r²SCAN was typically 45 to 65% narrower than HSE06's, which may itself be too wide."]}, "run_times": {"this_property": ["r²SCAN single point with band energies, 5 runs (4 atoms, 338 k-points): from 6 s (bands at 98 k-points) to 15 s (bands at 320 k-points) on 4 vCPUs (Intel Xeon), summing to 54 s.", "BoltzTraP2, band interpolation and Boltzmann transport (4 atoms, 2 bands, 614 irreducible k-points): 9 s on 4 vCPUs (AMD EPYC).", "Together these used 4.2 vCPU-minutes."]}}